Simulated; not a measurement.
{"formula": "CaAgAl6", "space_group": "P4/mmm", "property": "Bader charges", "method": {"name": "r²SCAN, with Bader's analysis of an all-electron density by linearised augmented plane waves (LAPW), on the structure that was relaxed by PAW", "program": "The DFT code, after a first analysis in the DFT code", "known_error": "LAPW is used since a first analysis by PAW showed a very flat density between the atoms. There a small change of the density can create, remove or multiply the electrons outside the atoms, and the DFT code warns that even a small error or strain can change an atom's charge by over 1 e. We give no figure for LAPW's own error, and these values are for one functional, one volume and one k-mesh, and for its default basis. A larger basis can still change or remove a faint maximum."}, "notes": ["Sites are numbered by element in the order of the structure's list, and are given only where an element's atoms differ by 0.05 e or more.", "A Bader charge is not an oxidation state: in a salt it's usually smaller, and in an alloy it also counts how the atoms share the space.", "Our own script averages the atoms' charges, and gives any maximum of the density on a bond between two like atoms of a non-metal or metalloid to those atoms.", "Electrons between the atoms, as in an electride, count as an atom's unless the density has a maximum there."], "structure": {"cell": {"a": 4.266, "c": 8.74}, "sites": [["Ca", "1a", 0, 0, 0], ["Ag", "1b", 0, 0, 0.5], ["Al", "2h", 0.5, 0.5, 0.1464], ["Al", "4i", 0, 0.5, 0.3251]], "relaxed_in": "r²SCAN", "starting_structure": "a calculated one from the Alexandria database"}, "values": {"mean_charges_e": {"Ca": 1.37, "Ag": -2.83, "Al": 0.34}, "charges_of_unlike_sites_e": {"Al1": -0.57, "Al2": 0.79}, "mean_basin_volumes_Å3": {"Ca": 15.0, "Ag": 32.9, "Al": 17.9}, "electrons_outside_the_atoms_per_formula_unit": 0.57}, "ground_state": {"method": "r²SCAN", "program": "dft", "energy_above_hull_meV_per_atom": 40, "magnetic_order": "none"}, "notes_on_the_results": {"notes": ["The density has maxima away from the nuclei, whose 0.57 electrons per formula unit belong to no atom.", "The cell's one such maximum is faint: on the way to a nearby nucleus the density falls by only 0.35%. The charges of a formula unit's atoms add up to the electrons outside the atoms, and so depend on it too.", "All the electrons outside the atoms lie on bonds between two Al atoms. It's only by convention that they count as no atom's, since our script would give such a maximum between two Si atoms to those atoms.", "Without the faint maxima, the charge of one of Al's sites would be about 0.29 e lower, by a rough estimate that shares each maximum equally among its nearest atoms.", "No other run in this record confirms LAPW's figures.", "The basins leave out 2% of the cell, where the density is under 0.001 electrons per bohr³ or belongs to no atom."]}, "run_times": {"this_property": ["r²SCAN single point with Bader charges (8 atoms, 512 k-points): 26 s on 4 vCPUs (AMD EPYC).", "r²SCAN all-electron LAPW single point with Bader charges (8 atoms, 512 k-points): 73 s on 4 vCPUs (Intel Xeon).", "Together these used 6.6 vCPU-minutes."]}}